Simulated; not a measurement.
{"step": "CH3CH2C(O)CHCCCH* + O* → CH2CH2C(O)CHCCCH* + OH*", "face": "Ir(100)", "about": "Part of a network of reactions for the thermal atomic layer deposition of Ir on itself. The slab was cut from the crystal at rev-vdW-DF2's lattice (a = 3.859 Å), and is 7.7 Å thick, with its lowest 60% of atoms held. In rev-vdW-DF2 its surface energy is 22% above that of the lowest face that was tried, (111). In rev-vdW-DF2's tests of this slab with Cl, CO and an adatom, a finer k-mesh than the energies' moved an energy of adsorption by up to 0.009 eV (0.5%), a wider cell (where the site was the same) by 0.02 eV (0.9%), and more held layers by 0.06 eV (3.3%), where the percentages are of those energies' mean size. This face is as it was cut. A real clean Ir(100) takes on a denser, nearly hexagonal top layer, which many adsorbates undo, and which wasn't calculated.", "method": "Plane-wave PAW DFT in our DFT code. rev-vdW-DF2 made the structures and vibrations, from starts that learned potentials proposed, and r²SCAN+rVV10, optB88-vdW and RPBE are single points on those structures. optB88-vdW is close kin to rev-vdW-DF2, so their agreement shows little, and RPBE has no dispersion, so it binds large fragments too weakly. A star marks what is adsorbed. Each fragment is alone in its cell on a clean face, where a film that grows is crowded and rough. Energies are electronic, with no zero-point energy unless they say so. The slab is Ir80, with its lowest 48 atoms held, in a cell of 1.19 nm² by 25 Å, with a dipole correction. Its k-mesh is 2×2 shifted for structures and 3×3 shifted for energies, which are extrapolated from a Gaussian smearing of 0.2 eV. Each energy had a search for lower electronic states. rev-vdW-DF2's also tested for a magnet, and the other methods have spin only where it found one. Wavenumbers are with the slab held still, so by the reduced mass the stretch of a bond to one of its atoms is too low, by up to about half where that atom is much the lighter. Reactants and products are each at their lowest found, and apart, from runs that aren't among those timed here. Atoms count as bonded within 1.22 times the sum of their covalent radii plus 0.1 Å, and hollows of different stacking aren't told apart.", "search": "The learned potential PET-MAD began 18 scans and 40 guesses with the bonds half made, and refined the lowest, which it also tried at 24 other places. Another learned potential climbed from 32 copies of the lowest tops. DFT tried 4 of the lowest paths, and a lower one may exist. Moves between sites and conformers are taken to be faster than the step. One calculator jumped between all these structures, which is the likely cause of any warning on its trajectory's energy.", "known_errors": ["Against 15 barriers of small molecules on Ru, Rh, Ir and NiAl, derived from measurements (three are those of functionals that match molecular beams, one of them RPBE), the mean absolute error was 0.41 eV (46% of the mean size) in rev-vdW-DF2, 0.50 (55%) in r²SCAN+rVV10, 0.35 (39%) in optB88-vdW and 0.16 (18%) in RPBE. On average rev-vdW-DF2 put the 7 from the gas 0.56 eV (77%) too low, the 5 splittings on the surface 0.29 eV (31%) too low and the 3 recombinations 0.28 eV (22%) too high. In rev-vdW-DF2, 29 differences between them of over 0.2 eV (0.87 on average) were 58% off, and 86% had the right sign. So rev-vdW-DF2 missed our pass mark (0.2 eV and 25%, with differences under 50% off and 85% right in sign). RPBE met it. Trends between faces are barely tested. No measured case had a halogen, a precursor or a large ligand, or was on Mo or a silicide.", "A random 162 steps were searched again on PET-MAD alone, about three times as hard and from another seed. In rev-vdW-DF2 its top was over 0.1 eV lower (about 14% of a typical barrier) in 24, and that much higher in 11. Only 10 of the lower ones were converged saddles that lead to the products, and those were at most 0.5 eV lower.", "As a test of the program alone, VASP made r²SCAN+rVV10 single points on the same structures for 1099 steps of smaller fragments without spin. Its barriers differed from our DFT code's by a mean 0.004 eV (0.6% of their mean size), and by at most 0.03."], "outcome": "The top is a saddle that was converged on DFT's forces, with a negative curvature along its mode. DFT relaxations from its two sides gave the structures before and after it. Those could stop at 0.05 eV/Å, so either may be a shelf and no true minimum.", "top_above_the_reactants_eV": {"r²SCAN+rVV10": 1.31, "optB88-vdW": 1.43, "RPBE": 1.62}, "reaction_energy_eV": {"rev-vdW-DF2": -0.42, "r²SCAN+rVV10": -0.56, "optB88-vdW": -0.35, "RPBE": -0.2, "range": "0.36 eV, 94% of their mean size (0.21 eV without RPBE)", "signs": "agree"}, "rates": {"about": "By transition-state theory, at kT/h over the highest in free energy of the top and the two sides, with no tunnelling, diffusion or count of equivalent paths. Where two fragments meet, a constant is per site, and is to be multiplied by both coverages. The adsorbate's atoms vibrate harmonically on a rigid slab, with imaginary modes and those under 50 cm⁻¹ raised to that, which understates the entropy of what is loosely bound.", "°C": [200, 300, 400], "forward": {"rev-vdW-DF2_zero_point_change_to_the_top_eV": -0.14, "rev-vdW-DF2_prefactor_over_the_top_at_300_°C_per_s": "2.4e+12", "log10_rate_constant_per_s": {"rev-vdW-DF2": [-0.2, 2.0, 3.6], "r²SCAN+rVV10": [0.0, 2.2, 3.7], "optB88-vdW": [-1.4, 1.0, 2.8], "RPBE": [-3.4, -0.6, 1.4], "range": [3.4, 2.8, 2.3], "range_without_RPBE": [1.4, 1.2, 0.9]}}, "backward": {"rev-vdW-DF2_zero_point_change_to_the_top_eV": -0.16, "rev-vdW-DF2_prefactor_over_the_top_at_300_°C_per_s": "1.1e+13", "log10_rate_constant_per_s": {"rev-vdW-DF2": [-3.8, -0.9, 1.3], "r²SCAN+rVV10": [-5.1, -1.9, 0.3], "optB88-vdW": [-4.3, -1.2, 0.9], "RPBE": [-4.7, -1.5, 0.7], "range": [1.3, 1.0, 1.0], "range_without_RPBE": [1.3, 1.0, 1.0]}}}, "in_rev-vdW-DF2": {"apart": {"CH3CH2C(O)CHCCCH*": "C to 2 Ir (×3); C to 1 Ir (×2); O to 1 Ir", "O*": "O to 2 Ir", "CH2CH2C(O)CHCCCH*": "C to 2 Ir (×3); C to 1 Ir (×3); O to 1 Ir", "OH*": "O to 2 Ir"}, "along_the_path": {"before": {"eV_against_the_top_on_the_structures_mesh": -1.02, "parting_C12–H14_Å": 1.11, "forming_H14–O16_Å": 3.55, "bonded": "C to 2 Ir (×3); C to 1 Ir (×2); O to 1 Ir; O to 2 Ir"}, "top": {"eV_against_the_top_on_the_structures_mesh": 0.0, "parting_C12–H14_Å": 1.41, "forming_H14–O16_Å": 1.36, "bonded": "C to 2 Ir (×3); C to 1 Ir (×3); O to 1 Ir; O to 2 Ir"}, "after": {"eV_against_the_top_on_the_structures_mesh": -1.12, "parting_C12–H14_Å": 2.78, "forming_H14–O16_Å": 0.99, "bonded": "C to 2 Ir (×3); C to 1 Ir (×3); O to 1 Ir; O to 2 Ir"}}, "at_the_top": {"bonds_to_the_slab_Å": {"C1–Ir(s)": [2.1, 2.11], "C3–Ir(s)": [2.16, 2.19], "C4–Ir(s)": [2.06, 2.23], "C5–Ir(s)": [2.28], "C7–Ir(s)": [2.28], "O8–Ir(s)": [2.03], "C12–Ir(s)": [2.31], "O16–Ir(s)": [1.97, 2.08]}, "own_bonds_Å": {"C1–C3": 1.41, "C3–C4": 1.36, "C4–C5": 1.44, "C5–C7": 1.45, "C7–O8": 1.34, "C7–C9": 1.52, "C9–C12": 1.54, "C12–H14": 1.41}, "bader_charge_e": -1.41, "bader_charges_e": {"C1": -0.17, "C3": -0.26, "C4": -0.16, "C5": -0.03, "C7": 0.59, "O8": -0.99, "C9": 0.07, "C12": -0.26, "O16": -0.86}, "work_function_eV": {"clean": 5.81, "with_it": 4.82}, "d_band_centre_of_the_bonded_atoms_when_clean_eV": -2.02, "largest_move_of_a_slab_atom_Å": 0.27, "wavenumbers_cm-1": "1522i 96 127 152 202 266 287 297 309 328 340 367 384 388 404 426 464 503 567 577 588 672 726 791 819 845 870 960 1012 1038 1056 1125 1133 1156 1185 1204 1267 1313 1345 1384 1413 1622 2906 2946 2986 3008 3012 3049", "structure_Å": "C1 0.00 0.00 1.57; H2 0.51 -0.02 2.54; C3 -1.41 0.04 1.49; C4 -2.75 -0.06 1.65; C5 -3.88 0.68 2.14; H6 -3.66 1.58 2.73; C7 -5.24 0.16 2.23; O8 -5.46 -1.14 2.00; C9 -6.26 0.85 3.12; H10 -6.60 0.09 3.85; H11 -5.77 1.66 3.67; C12 -7.48 1.43 2.38; H13 -7.98 2.23 2.95; H14 -6.71 2.33 1.62; H15 -8.25 0.65 2.24; O16 -5.48 2.88 1.51; Ir(s) 0.44 -1.39 0.06; Ir(s) 0.45 1.37 0.04; Ir(s) -2.36 -1.42 0.16; Ir(s) -2.27 1.41 0.05; Ir(s) -5.01 1.28 0.26; Ir(s) -5.09 -1.45 0.03; Ir(s) -7.77 1.36 0.09; Ir(s) -5.06 4.16 0.07"}}, "run_times": ["a search for a fragment's poses with the learned potential PET-MAD (95 atoms): 1,363 s on 16 vCPUs (Intel Xeon).", "a search for a step's saddles with the learned potential PET-MAD (96 atoms): 2,628 s on 16 vCPUs (Intel Xeon).", "rev-vdW-DF2 search for a saddle and its ends in our DFT code, with the learned potential PET-MAD choosing the steps, 2 runs (96 atoms): 964 to 2,137 s each on 16 vCPUs (AMD EPYC, Intel Xeon).", "rev-vdW-DF2 relaxation of a slab in our DFT code (80 atoms): 58 s on 16 vCPUs (Intel Xeon).", "rev-vdW-DF2 single point on a slab in our DFT code, with a search for lower electronic states, 3 runs (80 to 96 atoms): 29 to 641 s each on 16 vCPUs (AMD EPYC).", "r²SCAN+rVV10 single point on a slab in our DFT code, with a search for lower electronic states, 2 runs (80 to 96 atoms): 193 to 338 s each on 16 vCPUs (AMD EPYC, Intel Xeon).", "optB88-vdW single point on a slab in our DFT code, with a search for lower electronic states, 2 runs (80 to 96 atoms): 49 to 90 s each on 16 vCPUs (AMD EPYC).", "RPBE single point on a slab in our DFT code, with a search for lower electronic states, 2 runs (80 to 96 atoms): 56 to 95 s each on 16 vCPUs (AMD EPYC).", "searches for saddles and their ends with a learned potential, and not DFT (96 atoms): 14 s on one shared H100.", "rev-vdW-DF2 force constants of an adsorbate by finite differences in our DFT code, 3 runs (96 atoms): 980 to 1,135 s each on 16 vCPUs (AMD EPYC)."]}